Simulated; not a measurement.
{"formula": "Ni3As2", "space_group": "Ibam", "property": "Bader charges", "method": {"name": "r²SCAN, with Bader's analysis of the density", "program": "our DFT code", "known_error": "In our tests on over 100 crystals, our DFT code's and VASP's mean charges of an element differed by 0.01 e in the median, and by about 0.3 e at most, in perchlorates, where our DFT code's match a calculation with all the electrons."}, "notes": ["Sites are numbered by element in the order of the structure's list, and are given only where an element's atoms differ by 0.05 e or more.", "A Bader charge is not an oxidation state: in a salt it's usually smaller, and in an alloy it also counts how the atoms share the space.", "Our own script averages the atoms' charges, and gives any maximum of the density on a bond between two like atoms of a non-metal or metalloid to those atoms.", "Electrons between the atoms, as in an electride, count as an atom's unless the density has a maximum there."], "values": {"mean_charges_e": {"Ni": 0.1, "As": -0.14}, "charges_of_unlike_sites_e": {"Ni1": -0.01, "Ni2": 0.15}, "mean_basin_volumes_Å3": {"Ni": 11.1, "As": 16.3}}, "structure": {"cell": {"a": 5.825, "b": 9.691, "c": 4.678}, "sites": [["Ni", "4a", 0, 0, 0.25], ["Ni", "8j", 0.1343, 0.3936, 0], ["As", "8j", 0.2428, 0.1492, 0]], "relaxed_in": "r²SCAN", "starting_structure": "a calculated one from the Alexandria database"}, "ground_state": {"method": "r²SCAN", "program": "our DFT code", "energy_above_hull_meV_per_atom": 30, "magnetic_order": "none"}, "notes_on_the_results": {"notes": ["The remaining notes are on the crystal's structure and ground state.", "An estimate puts this formula's other structure higher. It rests on a stored DFT result in our DFT code's r²SCAN."]}, "run_times": {"this_property": ["Our DFT code, r²SCAN single point with Bader charges (10 atoms, 784 k-points): 51 s on 4 vCPUs (Intel Xeon)."]}}